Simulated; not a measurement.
{"formula": "YAgP2Se6", "space_group": "P-31c", "property": "dielectric response", "method": {"name": "r²SCAN perturbation theory for the field, and r²SCAN+rVV10 finite displacements for the vibrations, at 0 K", "program": "dft", "known_error": "In our tests against measurements, in r²SCAN, electronic permittivities over 5, in transition metals' compounds, were typically 16% too high (12 crystals), and static ones under 20 in those compounds were 13% off (10, mostly measured at room temperature)."}, "notes": ["The indices and the reflectance, at normal incidence, hold well below the gap and above the vibrations, and the polarisability is by Clausius and Mossotti's relation. A single permittivity is a mean over directions, and the single index and the reflectance follow from the mean electronic permittivity. The principal indices are listed lowest first, and the birefringence is their spread.", "Tensors have x along a and y in the plane of a and b, and a Born tensor is that of the atom at its site's listed position, with a row for each direction of the field.", "The listed frequencies are harmonic, at Γ and transverse, with each degenerate set given once. Stability away from Γ wasn't calculated.", "The remaining notes are on the crystal's structure and ground state.", "r²SCAN+rVV10 puts Cu's and Ag's filled d levels too high, so such a compound's gap is typically 0.6 to 1.1 eV too narrow, and can close."], "caution": "Some of these results are doubtful; see the notes after them.", "values": {"static_permittivity": 11.3, "electronic_permittivity": 6.84, "ionic_permittivity": 4.41, "refractive_index": 2.62, "principal_refractive_indices": [2.307, 2.758, 2.758], "birefringence": 0.451, "reflectance_below_the_gap": 0.2, "electronic_polarisability_Å3_per_formula_unit": 40.2, "static_permittivity_tensor": [[13.8, 0, 0], [0, 13.8, 0], [0, 0, 6.1]], "electronic_permittivity_tensor": [[7.61, 0, 0], [0, 7.61, 0], [0, 0, 5.32]], "born_charges_e": [{"site": "Ag", "mean": 1.34, "tensor": [[1.55, 0, 0], [0, 1.55, 0], [0, 0, 0.91]]}, {"site": "Y", "mean": 3.23, "tensor": [[3.9, 0, 0], [0, 3.9, 0], [0, 0, 1.87]]}, {"site": "P", "mean": 2.0, "tensor": [[2.77, -0.29, 0], [0.29, 2.77, 0], [0, 0, 0.47]]}, {"site": "Se", "mean": -1.43, "tensor": [[-1.28, -0.2, -0.06], [-0.12, -2.38, 0.25], [-0.06, 0, -0.62]]}], "infrared_active_frequencies_cm-1": [16, 32, 68, 75, 100, 114, 139, 140, 156, 185, 221, 310, 434, 445], "permittivity_that_each_adds": [0.05, 1.83, 0.18, 0.12, 0.26, 0.38, 0.01, 0.09, 0.05, 0.93, 0.05, 0.03, 0.42, 0.0], "other_optical_frequencies_cm-1": [17, 22, 35, 44, 71, 80, 98, 98, 104, 116, 137, 140, 145, 151, 160, 188, 218, 220, 224, 311, 436, 445, 467, 470], "highest_polar_longitudinal_frequency_cm-1": 453}, "structure": {"cell": {"a": 6.601, "c": 13.504}, "sites": [["Ag", "2c", "1/3", "2/3", 0.25], ["Y", "2a", 0, 0, 0.25], ["P", "4f", "1/3", "2/3", 0.6663], ["Se", "12i", 0.0195, 0.3477, 0.6173]], "relaxed_in": "r²SCAN+rVV10", "starting_structure": "a guess, made by putting other elements into another crystal's structure, and relaxing or resizing it with learned potentials"}, "ground_state": {"method": "r²SCAN+rVV10", "program": "dft", "energy_above_hull_meV_per_atom": 0, "magnetic_order": "none"}, "notes_on_the_results": {"notes": ["Of the 4.41 that the ions add to the mean permittivity, 1.83 comes from the vibration at 32 cm⁻¹ (kinetic energy 79% Ag and 14% Se), 0.93 from that at 185 cm⁻¹ (52% Se and 48% Y) and 0.42 from that at 434 cm⁻¹ (81% P and 19% Se). The polar vibrations' mean frequency, weighted by what each adds and taken over inverse squares, is 47 cm⁻¹. That leaves out those under 32 cm⁻¹, which together add only 0.05.", "The lowest optical vibration's kinetic energy is 47% Ag, 40% Se and 12% Y, and the highest one's 95% P.", "The lowest frequency is too near zero to tell whether the crystal would distort, since for such a vibration a real one under 20 cm⁻¹ can't be told from an imaginary one.", "The structure's symmetry forbids piezoelectricity."]}, "run_times": {"this_property": ["r²SCAN+rVV10 finite-difference Γ-point phonons with their ground state (20 atoms, 32 k-points): 3.0 min on 16 vCPUs (Intel Xeon).", "r²SCAN DFPT permittivity and Born charges with their ground state (20 atoms, 32 k-points, further k-points of its own for the field's response): 30 s on 16 vCPUs (AMD EPYC).", "Together these used 56 vCPU-minutes."]}}